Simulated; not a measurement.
{"formula": "Yb(OH)2Cl", "space_group": "P2_1/m", "property": "relaxed structure and formation energy", "method": {"name": "r²SCAN+rVV10", "program": "our DFT code", "known_error": "On layered crystals in our tests, it missed measured formation enthalpies by 0.08 eV per atom and volumes by 1.9% on average."}, "notes": ["A learned potential took the relaxation's first steps, and DFT finished it. No distortion of lower symmetry was looked for, except any that an order of spins or orbitals brings, so the crystal may be unstable against one.", "The values with spin–orbit coupling rest on a further run, with no atom moved and the spins started along c. All the others leave it out. In our tests on six compounds, our DFT code and VASP differed by 0.01 eV per atom on average in the coupling's effect on the formation energy.", "The hull is built from a list of measured and predicted phases of these elements, in the same method. Most of those were relaxed by a learned potential and then loosely by DFT, which in a few left the potential's cell as it was.", "The formation energy leaves out zero-point energy, which matters with so much hydrogen.", "A label such as O1 counts that element's sites, in the structure's order.", "The formation energy is relative to fcc Yb, O₂ molecules, H₂ molecules and Cl₂ molecules.", "r²SCAN binds trivalent Yb too weakly, by about 0.6 eV for each Yb atom beyond its usual error, and divalent YbCl₂ by 0.4, in our tests against measurement. It also puts Yb's filled 4f levels too high, which narrows the gap of a compound of divalent Yb or closes it.", "Beside the open 4f shell of trivalent Ce, Eu or Yb, the gap in r²SCAN+rVV10 usually opens at the 4f levels, and was 4 to 8 times too narrow in our tests on five oxides.", "r²SCAN+rVV10 can choose the wrong magnetic order, or give one to a crystal that really has none."], "caution": "Some of these results are doubtful; see the notes after them.", "structure": {"cell": {"a": 6.097, "b": 3.532, "c": 6.545, "beta": 105.83}, "sites": [["Yb", "2e", 0.2162, 0.25, 0.3903], ["O", "2e", 0.0492, 0.25, 0.6628], ["O", "2e", 0.6062, 0.25, 0.4104], ["H", "2e", 0.1424, 0.25, 0.8087], ["H", "2e", 0.6257, 0.25, 0.2683], ["Cl", "2e", 0.7269, 0.25, 0.925]], "relaxed_in": "r²SCAN+rVV10", "before_relaxation": {"source": "a measured one from the Crystallography Open Database", "space_group": "P2_1/m", "cell": {"a": 6.173, "b": 3.526, "c": 6.541, "beta": 105.39}, "sites": [["Yb", "2e", 0.2196, 0.25, 0.3922], ["O", "2e", 0.0411, 0.25, 0.6587], ["O", "2e", 0.6049, 0.25, 0.4072], ["H", "2e", 0.1459, 0.25, 0.8005], ["H", "2e", 0.63, 0.25, 0.2655], ["Cl", "2e", 0.7279, 0.25, 0.9242]]}}, "values": {"formation_energy_eV_per_atom": -2.159, "energy_above_hull_meV_per_atom": 0, "cohesive_energy_eV_per_atom": 4.48, "band_gap_eV": 0.71, "gap_is_direct": false, "least_direct_gap_eV": 0.74, "density_g_per_cm3": 5.94, "volume_Å3_per_atom": 11.3, "magnetic_order": "antiferromagnetic", "kind_of_order_is_decided_in_this_method": true, "net_moment_μB_per_formula_unit": 0.0, "formation_energy_with_spin_orbit_eV_per_atom": -2.178, "band_gap_with_spin_orbit_eV": 0.74, "dimensions_of_bonding": 2, "is_polar": false, "nearest_neighbours_Å": {"O–H": 0.97, "Yb–O": 2.28, "H–Cl": 2.46}, "neighbours": {"Yb": "6 O at 2.28 to 2.36 Å and 2 Cl at 2.81 Å [1 more Cl at 3.64 Å]", "O1": "1 H at 0.97 Å and 3 Yb (1 at 2.28 and 2 at 2.36 Å)", "O2": "1 H at 0.97 Å and 3 Yb (2 at 2.29 and 1 at 2.35 Å)", "H1": "1 O at 0.97 Å, facing 2 Cl at 2.46 Å (O–H···Cl 134°)", "H2": "1 O at 0.97 Å, facing 1 Cl at 2.49 Å (O–H···Cl 173°)", "Cl": "3 H (2 at 2.46 and 1 at 2.49 Å) (bonded to other atoms) and 2 Yb at 2.81 Å (Yb–Cl–Yb 78°)"}, "shortest_distances_of_other_pairs_Å": {"Yb–Yb": 3.53}, "lowest_mixture_of_other_formulas": [{"formula": "YbCl3·6H2O", "space_group": "P2/c", "share_of_atoms": 0.524, "formation_energy_eV_per_atom": -1.362, "structure_is_from": "the Materials Project"}, {"formula": "YbOCl", "space_group": "R-3m", "share_of_atoms": 0.286, "formation_energy_eV_per_atom": -3.15, "structure_is_from": "the Materials Project"}, {"formula": "YbO(OH)", "space_group": "P2_1/m", "share_of_atoms": 0.191, "formation_energy_eV_per_atom": -2.657, "structure_is_from": "the Materials Project"}], "energy_above_that_mixture_meV_per_atom": -40}, "measured": ["Measured at 141 K: a = 6.173 Å, b = 3.526 Å, c = 6.541 Å and β = 105.39° (Zehnder et al., Inorganic Chemistry, 2010; COD 4315698). The relaxed volume is 1.2% smaller. In the measured cell, the relaxed fractional coordinates put every atom within 0.07 Å of its measured place.", "Measured: volume 11.44 Å³/atom (141 K, diffraction)."], "notes_on_the_results": {"notes": ["Through its 6 O and 2 Cl, Yb shares faces with 2 Yb, and edges with 4 Yb.", "The strongest bonds, judged by their lengths, form layers, and the shortest contact between those is H–Cl at 2.46 Å. Between atoms other than H it is O–Cl at 3.20 Å.", "Another structure of this formula, one from the Materials Project in space group Pnma, lies 1 meV per atom below the crystal, which counts as a tie, and has nearly the same volume.", "The relaxed crystal is itself among the listed phases, one from the Materials Project, and the Materials Project or the COD lists a sample in its space group.", "The band gap is indirect, from Γ to the zone-boundary point k = (0.5, 0.5, −0.5). The least direct gap lies at Γ. Here k is in the reciprocal axes of the conventional cell."]}, "run_times": {"relaxation_and_ground_state": ["Our DFT code, r²SCAN+rVV10 single point, 2 runs (12 atoms): 13 s (140 k-points, light settings) and 49 s (60 k-points, spin-polarised) on 4 vCPUs (AMD EPYC).", "Our DFT code, r²SCAN+rVV10 single point, 14 runs (spin-polarised): from 15 s (12 atoms, 128 k-points, light settings) to 53 s (24 atoms, 4×4×4 k-mesh, light settings) on 16 vCPUs (AMD EPYC), summing to 5.5 min.", "Our DFT code, r²SCAN+rVV10 relaxation, 3 runs (12 atoms, spin-polarised): from 62 s (280 k-points, 2 steps) to 3.1 min (140 k-points, 16 steps) on 16 vCPUs (AMD EPYC), summing to 5.5 min.", "Our DFT code, r²SCAN+rVV10 single point with band energies, 3 runs (12 atoms, spin-polarised): from 29 s (96 k-points, bands at 14 k-points) to 72 s (280 k-points, bands at 271 k-points) on 16 vCPUs (AMD EPYC), summing to 2.5 min.", "Our DFT code, r²SCAN+rVV10+SOC single point with band energies (12 atoms, 96 k-points, bands at 14 k-points): 1.7 min on 16 vCPUs (AMD EPYC).", "Together these used 4.1 vCPU-hours."]}}